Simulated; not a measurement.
{"material": "amorphous Ta₀.₉La₀.₁O₂.₄ on 4H-SiC", "family": "amorphous insulators on GaN and silicon carbide", "design": {"channel": "4H-SiC", "host": "Ta", "guest": "La", "share": 0.1, "nitrogen": 0}, "what": "one periodic stack of amorphous Ta₀.₉La₀.₁O₂.₄ and 4H-SiC(0001), with two interfaces", "formula": "La3Ta25C120H24O79Si120", "method": "Quenched from the melt with the learned potential PET-MAD, and partly relaxed in r²SCAN with the channel's inner planes held. The barriers use this stack's line-up, HSE06 edges for the channel, and dielectric-dependent PBE0 edges for the vibrating glass. The channel is two mirrored halves, whose backs are capped with hydrogen and face each other across a gap.", "check_against_measurements": {"summary": "Barriers for holes were compared with 18 photoemission values from three groups, mostly of simple oxides on GaN. A change of insulator within one group's values was 0.63 eV off, against 1.03 eV for predicting no change, but among the metal oxides alone it was hardly better than predicting no change. Barriers for electrons failed the same check (1.6 eV off, no better than no change), and oxynitrides, the interface's own dipole and the other properties are unchecked.", "properties": {"barrier for holes": {"bar": "missed, with an error in a change of 0.63 eV, where 0.5 was allowed and predicting no change gives 1.03", "least_change_taken_as_resolved": "0.65 eV"}}, "failed": {"barrier for electrons": "an error in a change of 1.63 eV, against a bar of 0.50 and 1.60 for predicting no change"}}, "known_limit": "Against 12 measured cases on GaN and SiC, ten of this method's conduction edges were within about 0.8 eV, as often high as low. MgO's was about 3 eV too low, and that of an oxide of Al and Ti 1.5 eV too high. So a change in the barrier for electrons between insulators was no better than predicting none.", "caveats": ["By our own rule, a cell is partly crystallised if its cations' strongest Bragg peak is over half a perfect crystal's. Glassy ones have 0.15 to 0.4 of it, and some lie between.", "The hybrid's gaps of these glasses can miss those of real films by about 2 eV either way. Silica's is 9.9 eV against a measured 8.9 (Afanas'ev and Stesmans, 2000), and MgO's barriers on GaN are 2.3 eV for holes and 0.1 for electrons, against a measured 1.2 and 2.8 (Supardan and colleagues, 2019)."], "quench_ps": 14.1, "partly_crystallised": false, "strongest_bragg_peak_of_the_cations": 0.258, "barriers_ev": {"electrons": 0.597, "holes": 1.838}, "r2scan_gap_at_one_k_point_ev": 2.397, "largest_force_left_ev_angstrom": 0.507, "structure_from_learned_potential": {"lattice_angstrom": [[9.228, 5.328, 0.0], [-9.228, 5.328, 0.0], [0.0, 0.0, 46.36]], "sites_fractional": [["Si", 0.9985, 0.4999, 0.5906], ["Si", 0.1604, 0.8284, 0.5922], ["Si", 0.0035, 0.0066, 0.593], ["Si", 0.1703, 0.3374, 0.591], ["Si", 0.3346, 0.6715, 0.5934], ["Si", 0.3347, 0.1723, 0.5923], ["Si", 0.5006, 0.5021, 0.59], ["Si", 0.6697, 0.8376, 0.5902], ["Si", 0.5057, 0.0014, 0.5917], ["Si", 0.6677, 0.3347, 0.5893], ["Si", 0.8318, 0.6665, 0.5904], ["Si", 0.8365, 0.1686, 0.5907], ["C", 0.1674, 0.6673, 0.578], ["C", 0.3333, 0.0004, 0.5805], ["C", 0.1692, 0.1703, 0.5777], ["C", 0.3344, 0.5048, 0.5781], ["C", 0.5005, 0.8339, 0.5777], ["C", 0.5007, 0.3347, 0.5772], ["C", 0.6668, 0.6687, 0.5777], ["C", 0.8369, 0.0032, 0.5774], ["C", 0.6694, 0.1685, 0.5774], ["C", 0.8329, 0.501, 0.5766], ["C", 0.9991, 0.8365, 0.5783], ["C", 0.0023, 0.3345, 0.5778], ["Si", 0.1672, 0.667, 0.5372], ["Si", 0.333, 0.9998, 0.5379], ["Si", 0.1669, 0.1671, 0.5371], ["Si", 0.3332, 0.5011, 0.5371], ["Si", 0.4995, 0.833, 0.537], ["Si", 0.4997, 0.3333, 0.5366], ["Si", 0.6667, 0.6671, 0.5367], ["Si", 0.8344, 0.0007, 0.5368], ["Si", 0.6672, 0.1666, 0.5366], ["Si", 0.8333, 0.5002, 0.5363], ["Si", 0.9999, 0.8343, 0.5373], ["Si", 0.0005, 0.3333, 0.5368], ["C", 0.1667, 0.5, 0.5233], ["C", 0.3333, 0.8333, 0.5233], ["C", 0.1667, 1.0, 0.5233], ["C", 0.3333, 0.3333, 0.5233], ["C", 0.5, 0.6667, 0.5233], ["C", 0.5, 0.1667, 0.5233], ["C", 0.6667, 0.5, 0.5233], ["C", 0.8333, 0.8333, 0.5233], ["C", 0.6667, 1.0, 0.5233], ["C", 0.8333, 0.3333, 0.5233], ["C", 0.0, 0.6667, 0.5233], ["C", 0.0, 0.1667, 0.5233], ["Si", 0.1667, 0.5, 0.4825], ["Si", 0.3333, 0.8333, 0.4825], ["Si", 0.1667, 1.0, 0.4825], ["Si", 0.3333, 0.3333, 0.4825], ["Si", 0.5, 0.6667, 0.4825], ["Si", 0.5, 0.1667, 0.4825], ["Si", 0.6667, 0.5, 0.4825], ["Si", 0.8333, 0.8333, 0.4825], ["Si", 0.6667, 1.0, 0.4825], ["Si", 0.8333, 0.3333, 0.4825], ["Si", 0.0, 0.6667, 0.4825], ["Si", 0.0, 0.1667, 0.4825], ["C", 0.1667, 0.6667, 0.4689], ["C", 0.3333, 0.0, 0.4689], ["C", 0.1667, 0.1667, 0.4689], ["C", 0.3333, 0.5, 0.4689], ["C", 0.5, 0.8333, 0.4689], ["C", 0.5, 0.3333, 0.4689], ["C", 0.6667, 0.6667, 0.4689], ["C", 0.8333, 0.0, 0.4689], ["C", 0.6667, 0.1667, 0.4689], ["C", 0.8333, 0.5, 0.4689], ["C", 0.0, 0.8333, 0.4689], ["C", 0.0, 0.3333, 0.4689], ["Si", 0.1667, 0.6667, 0.4282], ["Si", 0.3333, 0.0, 0.4282], ["Si", 0.1667, 0.1667, 0.4282], ["Si", 0.3333, 0.5, 0.4282], ["Si", 0.5, 0.8333, 0.4282], ["Si", 0.5, 0.3333, 0.4282], ["Si", 0.6667, 0.6667, 0.4282], ["Si", 0.8333, 0.0, 0.4282], ["Si", 0.6667, 0.1667, 0.4282], ["Si", 0.8333, 0.5, 0.4282], ["Si", 0.0, 0.8333, 0.4282], ["Si", 0.0, 0.3333, 0.4282], ["C", 1.0, 0.5, 0.4147], ["C", 0.1667, 0.8333, 0.4147], ["C", 0.0, 0.0, 0.4147], ["C", 0.1667, 0.3333, 0.4147], ["C", 0.3333, 0.6667, 0.4147], ["C", 0.3333, 0.1667, 0.4147], ["C", 0.5, 0.5, 0.4147], ["C", 0.6667, 0.8333, 0.4147], ["C", 0.5, 1.0, 0.4147], ["C", 0.6667, 0.3333, 0.4147], ["C", 0.8333, 0.6667, 0.4147], ["C", 0.8333, 0.1667, 0.4147], ["Si", 1.0, 0.5, 0.3739], ["Si", 0.1667, 0.8333, 0.3739], ["Si", 0.0, 0.0, 0.3739], ["Si", 0.1667, 0.3333, 0.3739], ["Si", 0.3333, 0.6667, 0.3739], ["Si", 0.3333, 0.1667, 0.3739], ["Si", 0.5, 0.5, 0.3739], ["Si", 0.6667, 0.8333, 0.3739], ["Si", 0.5, 1.0, 0.3739], ["Si", 0.6667, 0.3333, 0.3739], ["Si", 0.8333, 0.6667, 0.3739], ["Si", 0.8333, 0.1667, 0.3739], ["C", 0.1667, 0.6667, 0.3603], ["C", 0.3333, 0.0, 0.3603], ["C", 0.1667, 0.1667, 0.3603], ["C", 0.3333, 0.5, 0.3603], ["C", 0.5, 0.8333, 0.3603], ["C", 0.5, 0.3333, 0.3603], ["C", 0.6667, 0.6667, 0.3603], ["C", 0.8333, 0.0, 0.3603], ["C", 0.6667, 0.1667, 0.3603], ["C", 0.8333, 0.5, 0.3603], ["C", 0.0, 0.8333, 0.3603], ["C", 0.0, 0.3333, 0.3603], ["H", 0.1667, 0.6667, 0.3372], ["H", 0.3333, 0.0, 0.3372], ["H", 0.1667, 0.1667, 0.3372], ["H", 0.3333, 0.5, 0.3372], ["H", 0.5, 0.8333, 0.3372], ["H", 0.5, 0.3333, 0.3372], ["H", 0.6667, 0.6667, 0.3372], ["H", 0.8333, 0.0, 0.3372], ["H", 0.6667, 0.1667, 0.3372], ["H", 0.8333, 0.5, 0.3372], ["H", 0.0, 0.8333, 0.3372], ["H", 0.0, 0.3333, 0.3372], ["Si", 0.9999, 0.5021, 0.0004], ["Si", 0.1657, 0.8372, 0.9998], ["Si", 0.999, 0.0022, 0.0001], ["Si", 0.1632, 0.3343, 0.0004], ["Si", 0.3312, 0.6651, 0.9999], ["Si", 0.3309, 0.1673, 0.0005], ["Si", 0.5, 0.5012, 0.9996], ["Si", 0.6607, 0.8287, 0.9988], ["Si", 0.5012, 0.0038, 0.0002], ["Si", 0.666, 0.3345, 0.001], ["Si", 0.8303, 0.6656, 0.0006], ["Si", 0.8326, 0.1678, 0.001], ["C", 0.1669, 0.6702, 0.0131], ["C", 0.3334, 0.0012, 0.0136], ["C", 0.1644, 0.1676, 0.0139], ["C", 0.3326, 0.4998, 0.0134], ["C", 0.4979, 0.834, 0.0128], ["C", 0.4981, 0.3338, 0.0135], ["C", 0.6646, 0.6671, 0.014], ["C", 0.8297, 0.9974, 0.0127], ["C", 0.6667, 0.168, 0.0139], ["C", 0.8334, 0.5007, 0.0141], ["C", 0.9984, 0.8349, 0.0131], ["C", 0.9978, 0.3347, 0.0143], ["Si", 0.1669, 0.6675, 0.0541], ["Si", 0.3334, 0.0, 0.0543], ["Si", 0.1663, 0.1669, 0.0544], ["Si", 0.3334, 0.4999, 0.0542], ["Si", 0.4996, 0.8333, 0.054], ["Si", 0.4995, 0.3336, 0.0542], ["Si", 0.6662, 0.6669, 0.0543], ["Si", 0.8326, 0.999, 0.054], ["Si", 0.6668, 0.167, 0.0545], ["Si", 0.8335, 0.5, 0.0545], ["Si", 0.9997, 0.8337, 0.0541], ["Si", 0.9996, 0.3337, 0.0546], ["C", 0.1667, 0.5, 0.0678], ["C", 0.3333, 0.8333, 0.0678], ["C", 0.1667, 1.0, 0.0678], ["C", 0.3333, 0.3333, 0.0678], ["C", 0.5, 0.6667, 0.0678], ["C", 0.5, 0.1667, 0.0678], ["C", 0.6667, 0.5, 0.0678], ["C", 0.8333, 0.8333, 0.0678], ["C", 0.6667, 1.0, 0.0678], ["C", 0.8333, 0.3333, 0.0678], ["C", 0.0, 0.6667, 0.0678], ["C", 0.0, 0.1667, 0.0678], ["Si", 0.1667, 0.5, 0.1086], ["Si", 0.3333, 0.8333, 0.1086], ["Si", 0.1667, 1.0, 0.1086], ["Si", 0.3333, 0.3333, 0.1086], ["Si", 0.5, 0.6667, 0.1086], ["Si", 0.5, 0.1667, 0.1086], ["Si", 0.6667, 0.5, 0.1086], ["Si", 0.8333, 0.8333, 0.1086], ["Si", 0.6667, 1.0, 0.1086], ["Si", 0.8333, 0.3333, 0.1086], ["Si", 0.0, 0.6667, 0.1086], ["Si", 0.0, 0.1667, 0.1086], ["C", 0.1667, 0.6667, 0.1222], ["C", 0.3333, 0.0, 0.1222], ["C", 0.1667, 0.1667, 0.1222], ["C", 0.3333, 0.5, 0.1222], ["C", 0.5, 0.8333, 0.1222], ["C", 0.5, 0.3333, 0.1222], ["C", 0.6667, 0.6667, 0.1222], ["C", 0.8333, 0.0, 0.1222], ["C", 0.6667, 0.1667, 0.1222], ["C", 0.8333, 0.5, 0.1222], ["C", 0.0, 0.8333, 0.1222], ["C", 0.0, 0.3333, 0.1222], ["Si", 0.1667, 0.6667, 0.1629], ["Si", 0.3333, 0.0, 0.1629], ["Si", 0.1667, 0.1667, 0.1629], ["Si", 0.3333, 0.5, 0.1629], ["Si", 0.5, 0.8333, 0.1629], ["Si", 0.5, 0.3333, 0.1629], ["Si", 0.6667, 0.6667, 0.1629], ["Si", 0.8333, 0.0, 0.1629], ["Si", 0.6667, 0.1667, 0.1629], ["Si", 0.8333, 0.5, 0.1629], ["Si", 0.0, 0.8333, 0.1629], ["Si", 0.0, 0.3333, 0.1629], ["C", 1.0, 0.5, 0.1764], ["C", 0.1667, 0.8333, 0.1764], ["C", 0.0, 0.0, 0.1764], ["C", 0.1667, 0.3333, 0.1764], ["C", 0.3333, 0.6667, 0.1764], ["C", 0.3333, 0.1667, 0.1764], ["C", 0.5, 0.5, 0.1764], ["C", 0.6667, 0.8333, 0.1764], ["C", 0.5, 1.0, 0.1764], ["C", 0.6667, 0.3333, 0.1764], ["C", 0.8333, 0.6667, 0.1764], ["C", 0.8333, 0.1667, 0.1764], ["Si", 1.0, 0.5, 0.2172], ["Si", 0.1667, 0.8333, 0.2172], ["Si", 0.0, 0.0, 0.2172], ["Si", 0.1667, 0.3333, 0.2172], ["Si", 0.3333, 0.6667, 0.2172], ["Si", 0.3333, 0.1667, 0.2172], ["Si", 0.5, 0.5, 0.2172], ["Si", 0.6667, 0.8333, 0.2172], ["Si", 0.5, 1.0, 0.2172], ["Si", 0.6667, 0.3333, 0.2172], ["Si", 0.8333, 0.6667, 0.2172], ["Si", 0.8333, 0.1667, 0.2172], ["C", 0.1667, 0.6667, 0.2308], ["C", 0.3333, 0.0, 0.2308], ["C", 0.1667, 0.1667, 0.2308], ["C", 0.3333, 0.5, 0.2308], ["C", 0.5, 0.8333, 0.2308], ["C", 0.5, 0.3333, 0.2308], ["C", 0.6667, 0.6667, 0.2308], ["C", 0.8333, 0.0, 0.2308], ["C", 0.6667, 0.1667, 0.2308], ["C", 0.8333, 0.5, 0.2308], ["C", 0.0, 0.8333, 0.2308], ["C", 0.0, 0.3333, 0.2308], ["H", 0.1667, 0.6667, 0.2539], ["H", 0.3333, 0.0, 0.2539], ["H", 0.1667, 0.1667, 0.2539], ["H", 0.3333, 0.5, 0.2539], ["H", 0.5, 0.8333, 0.2539], ["H", 0.5, 0.3333, 0.2539], ["H", 0.6667, 0.6667, 0.2539], ["H", 0.8333, 0.0, 0.2539], ["H", 0.6667, 0.1667, 0.2539], ["H", 0.8333, 0.5, 0.2539], ["H", 0.0, 0.8333, 0.2539], ["H", 0.0, 0.3333, 0.2539], ["O", 0.4129, 0.8094, 0.9224], ["O", 0.3543, 0.9138, 0.7518], ["Ta", 0.6513, 0.3081, 0.6646], ["O", 0.0396, 0.3466, 0.918], ["O", 0.1815, 0.217, 0.6731], ["O", 0.1879, 0.0006, 0.7158], ["O", 0.6646, 0.342, 0.966], ["O", 0.6045, 0.51, 0.8516], ["O", 0.3074, 0.6262, 0.7737], ["O", 0.8652, 0.058, 0.9096], ["O", 0.6083, 0.5914, 0.9155], ["Ta", 0.547, 0.6644, 0.7048], ["O", 0.0556, 0.3872, 0.81], ["O", 0.5954, 0.3473, 0.9088], ["Ta", 0.9778, 0.1675, 0.9389], ["O", 0.6554, 0.1446, 0.6744], ["O", 0.8292, 0.6534, 0.6256], ["O", 0.7726, 0.1164, 0.8432], ["O", 0.6627, 0.3278, 0.6252], ["Ta", 0.2965, 0.0786, 0.8146], ["O", 0.8395, 0.1618, 0.9656], ["O", 0.1207, 0.6134, 0.672], ["Ta", 0.9639, 0.6389, 0.6508], ["O", 0.1859, 0.9841, 0.7825], ["O", 0.5655, 0.8695, 0.8479], ["O", 0.338, 0.1934, 0.6275], ["Ta", 0.0044, 0.1983, 0.6561], ["O", 0.6891, 0.1789, 0.7904], ["O", 0.5016, 0.1743, 0.7317], ["Ta", 0.1556, 0.5361, 0.9359], ["O", 0.6571, 0.4434, 0.7626], ["Ta", 0.301, 0.0687, 0.7464], ["Ta", 0.9944, 0.8592, 0.8688], ["Ta", 0.7209, 0.9737, 0.8744], ["O", 0.8392, 0.5619, 0.9144], ["O", 0.0175, 0.5147, 0.9653], ["Ta", 0.658, 0.2669, 0.7579], ["O", 0.449, 0.2102, 0.7853], ["Ta", 0.4866, 0.0013, 0.9245], ["Ta", 0.1229, 0.5607, 0.7924], ["O", 0.8429, 0.1665, 0.6267], ["Ta", 0.2365, 0.3364, 0.8931], ["O", 0.8613, 0.9166, 0.8612], ["O", 0.5153, 0.0228, 0.9649], ["La", 0.031, 0.4513, 0.8578], ["O", 0.3135, 0.1505, 0.9656], ["O", 0.4484, 0.4924, 0.7997], ["O", 0.6338, 0.0735, 0.8978], ["Ta", 0.3569, 0.3677, 0.6538], ["Ta", 0.604, 0.019, 0.8184], ["O", 0.3237, 0.5166, 0.9187], ["O", 0.29, 0.2479, 0.7502], ["Ta", 0.6813, 0.4932, 0.9402], ["O", 0.1236, 0.6556, 0.8251], ["O", 0.3266, 0.6508, 0.9645], ["O", 0.5472, 0.8871, 0.7873], ["O", 0.3288, 0.6904, 0.7138], ["O", 0.0098, 0.0176, 0.9638], ["O", 0.0171, 0.0301, 0.6279], ["Ta", 0.6674, 0.9819, 0.6529], ["O", 0.2834, 0.2409, 0.8235], ["O", 0.8971, 0.6644, 0.863], ["O", 0.8227, 0.468, 0.6768], ["O", 0.7855, 0.3667, 0.8631], ["O", 0.1434, 0.3314, 0.9657], ["O", 0.0409, 0.8922, 0.9081], ["Ta", 0.7223, 0.476, 0.8795], ["O", 0.0057, 0.5567, 0.7627], ["O", 0.6372, 0.81, 0.9634], ["O", 0.0033, 0.324, 0.6814], ["O", 0.4885, 0.4906, 0.6252], ["La", 0.0097, 0.4944, 0.7156], ["O", 0.3161, 0.5063, 0.8599], ["O", 0.9969, 0.7701, 0.6788], ["O", 0.3327, 0.0306, 0.9146], ["Ta", 0.5177, 0.6882, 0.9316], ["O", 0.0837, 0.2605, 0.8695], ["Ta", 0.4598, 0.403, 0.7659], ["O", 0.1288, 0.8025, 0.6272], ["O", 0.68, 0.8568, 0.6252], ["O", 0.5491, 0.8176, 0.6761], ["O", 0.1642, 0.1773, 0.9215], ["O", 0.5148, 0.5109, 0.9643], ["O", 0.1569, 0.9591, 0.8449], ["O", 0.3846, 0.5274, 0.6769], ["O", 0.3453, 0.8992, 0.6722], ["O", 0.9845, 0.4974, 0.6251], ["Ta", 0.1776, 0.0075, 0.9384], ["O", 0.3376, 0.6832, 0.6288], ["O", 0.6223, 0.8132, 0.9013], ["Ta", 0.4124, 0.4317, 0.8398], ["O", 0.4742, 0.5294, 0.7369], ["O", 0.4839, 0.3171, 0.6753], ["La", 0.1845, 0.9909, 0.6652], ["O", 0.1778, 0.3413, 0.6273], ["O", 0.5374, 0.0068, 0.6262], ["Ta", 0.4314, 0.7931, 0.7524], ["O", 0.8448, 0.0318, 0.6726], ["O", 0.8019, 0.302, 0.7331], ["O", 0.8167, 0.6496, 0.966], ["O", 0.3682, 0.3018, 0.8746], ["O", 0.6968, 0.6526, 0.6947], ["O", 0.128, 0.6196, 0.9057], ["Ta", 0.3228, 0.7224, 0.6705], ["O", 0.6001, 0.8201, 0.733], ["O", 0.1629, 0.8588, 0.9642], ["O", 0.446, 0.0425, 0.8289]]}, "structure_after_r2scan": {"lattice_angstrom": [[9.228, 5.328, 0.0], [-9.228, 5.328, 0.0], [0.0, 0.0, 46.36]], "sites_fractional": [["Si", 0.9995, 0.501, 0.5909], ["Si", 0.1626, 0.829, 0.5919], ["Si", 0.9994, 0.0029, 0.5921], ["Si", 0.1675, 0.3335, 0.5907], ["Si", 0.3329, 0.6667, 0.5929], ["Si", 0.3323, 0.1675, 0.5908], ["Si", 0.4978, 0.498, 0.5906], ["Si", 0.6664, 0.8386, 0.591], ["Si", 0.5029, 0.0009, 0.591], ["Si", 0.6669, 0.334, 0.5895], ["Si", 0.8319, 0.6654, 0.5909], ["Si", 0.8359, 0.1682, 0.5909], ["C", 0.1678, 0.6667, 0.5779], ["C", 0.3323, 0.9988, 0.5791], ["C", 0.1665, 0.1671, 0.5772], ["C", 0.3328, 0.5013, 0.578], ["C", 0.4977, 0.8321, 0.5776], ["C", 0.4999, 0.3329, 0.5771], ["C", 0.6653, 0.668, 0.579], ["C", 0.8337, 0.0012, 0.5772], ["C", 0.6688, 0.1681, 0.5775], ["C", 0.8325, 0.5001, 0.5768], ["C", 0.9988, 0.8344, 0.5784], ["C", 0.0015, 0.3348, 0.5779], ["Si", 0.1673, 0.6668, 0.5372], ["Si", 0.3327, 0.9993, 0.5374], ["Si", 0.1663, 0.1665, 0.5368], ["Si", 0.333, 0.5005, 0.537], ["Si", 0.499, 0.8326, 0.537], ["Si", 0.4998, 0.3331, 0.5366], ["Si", 0.6664, 0.6671, 0.5373], ["Si", 0.8336, 0.0002, 0.5369], ["Si", 0.6673, 0.1668, 0.5368], ["Si", 0.8332, 0.5, 0.5366], ["Si", 0.9998, 0.8337, 0.5373], ["Si", 0.0004, 0.3335, 0.537], ["C", 0.1667, 0.5, 0.5233], ["C", 0.3333, 0.8333, 0.5233], ["C", 0.1667, 1.0, 0.5233], ["C", 0.3333, 0.3333, 0.5233], ["C", 0.5, 0.6667, 0.5233], ["C", 0.5, 0.1667, 0.5233], ["C", 0.6667, 0.5, 0.5233], ["C", 0.8333, 0.8333, 0.5233], ["C", 0.6667, 1.0, 0.5233], ["C", 0.8333, 0.3333, 0.5233], ["C", 0.0, 0.6667, 0.5233], ["C", 0.0, 0.1667, 0.5233], ["Si", 0.1667, 0.5, 0.4825], ["Si", 0.3333, 0.8333, 0.4825], ["Si", 0.1667, 1.0, 0.4825], ["Si", 0.3333, 0.3333, 0.4825], ["Si", 0.5, 0.6667, 0.4825], ["Si", 0.5, 0.1667, 0.4825], ["Si", 0.6667, 0.5, 0.4825], ["Si", 0.8333, 0.8333, 0.4825], ["Si", 0.6667, 1.0, 0.4825], ["Si", 0.8333, 0.3333, 0.4825], ["Si", 0.0, 0.6667, 0.4825], ["Si", 0.0, 0.1667, 0.4825], ["C", 0.1667, 0.6667, 0.4689], ["C", 0.3333, 0.0, 0.4689], ["C", 0.1667, 0.1667, 0.4689], ["C", 0.3333, 0.5, 0.4689], ["C", 0.5, 0.8333, 0.4689], ["C", 0.5, 0.3333, 0.4689], ["C", 0.6667, 0.6667, 0.4689], ["C", 0.8333, 0.0, 0.4689], ["C", 0.6667, 0.1667, 0.4689], ["C", 0.8333, 0.5, 0.4689], ["C", 0.0, 0.8333, 0.4689], ["C", 0.0, 0.3333, 0.4689], ["Si", 0.1667, 0.6667, 0.4282], ["Si", 0.3333, 0.0, 0.4282], ["Si", 0.1667, 0.1667, 0.4282], ["Si", 0.3333, 0.5, 0.4282], ["Si", 0.5, 0.8333, 0.4282], ["Si", 0.5, 0.3333, 0.4282], ["Si", 0.6667, 0.6667, 0.4282], ["Si", 0.8333, 0.0, 0.4282], ["Si", 0.6667, 0.1667, 0.4282], ["Si", 0.8333, 0.5, 0.4282], ["Si", 0.0, 0.8333, 0.4282], ["Si", 0.0, 0.3333, 0.4282], ["C", 1.0, 0.5, 0.4147], ["C", 0.1667, 0.8333, 0.4147], ["C", 0.0, 0.0, 0.4147], ["C", 0.1667, 0.3333, 0.4147], ["C", 0.3333, 0.6667, 0.4147], ["C", 0.3333, 0.1667, 0.4147], ["C", 0.5, 0.5, 0.4147], ["C", 0.6667, 0.8333, 0.4147], ["C", 0.5, 1.0, 0.4147], ["C", 0.6667, 0.3333, 0.4147], ["C", 0.8333, 0.6667, 0.4147], ["C", 0.8333, 0.1667, 0.4147], ["Si", 1.0, 0.5, 0.3739], ["Si", 0.1667, 0.8333, 0.3739], ["Si", 0.0, 0.0, 0.3739], ["Si", 0.1667, 0.3333, 0.3739], ["Si", 0.3333, 0.6667, 0.3739], ["Si", 0.3333, 0.1667, 0.3739], ["Si", 0.5, 0.5, 0.3739], ["Si", 0.6667, 0.8333, 0.3739], ["Si", 0.5, 1.0, 0.3739], ["Si", 0.6667, 0.3333, 0.3739], ["Si", 0.8333, 0.6667, 0.3739], ["Si", 0.8333, 0.1667, 0.3739], ["C", 0.1667, 0.6667, 0.3603], ["C", 0.3333, 0.0, 0.3603], ["C", 0.1667, 0.1667, 0.3603], ["C", 0.3333, 0.5, 0.3603], ["C", 0.5, 0.8333, 0.3603], ["C", 0.5, 0.3333, 0.3603], ["C", 0.6667, 0.6667, 0.3603], ["C", 0.8333, 0.0, 0.3603], ["C", 0.6667, 0.1667, 0.3603], ["C", 0.8333, 0.5, 0.3603], ["C", 0.0, 0.8333, 0.3603], ["C", 0.0, 0.3333, 0.3603], ["H", 0.1667, 0.6667, 0.3372], ["H", 0.3333, 0.0, 0.3372], ["H", 0.1667, 0.1667, 0.3372], ["H", 0.3333, 0.5, 0.3372], ["H", 0.5, 0.8333, 0.3372], ["H", 0.5, 0.3333, 0.3372], ["H", 0.6667, 0.6667, 0.3372], ["H", 0.8333, 0.0, 0.3372], ["H", 0.6667, 0.1667, 0.3372], ["H", 0.8333, 0.5, 0.3372], ["H", 0.0, 0.8333, 0.3372], ["H", 0.0, 0.3333, 0.3372], ["Si", 0.9986, 0.5017, 0.0011], ["Si", 0.1679, 0.8378, 0.0], ["Si", 0.0016, 0.0026, 0.9994], ["Si", 0.1647, 0.3347, 0.0], ["Si", 0.3307, 0.6646, 0.0003], ["Si", 0.3342, 0.1689, 0.001], ["Si", 0.502, 0.5033, 0.0003], ["Si", 0.6603, 0.8288, 0.9992], ["Si", 0.5026, 0.0032, 0.0004], ["Si", 0.6664, 0.3371, 0.9998], ["Si", 0.8299, 0.6645, 0.9988], ["Si", 0.8346, 0.1666, 0.9998], ["C", 0.1669, 0.6697, 0.0133], ["C", 0.3353, 0.0019, 0.0138], ["C", 0.1661, 0.1682, 0.0137], ["C", 0.3334, 0.5, 0.0135], ["C", 0.4974, 0.8335, 0.0132], ["C", 0.4999, 0.3356, 0.0136], ["C", 0.6674, 0.6683, 0.0138], ["C", 0.8312, 0.9973, 0.0122], ["C", 0.669, 0.17, 0.0128], ["C", 0.8328, 0.5015, 0.0137], ["C", 0.9982, 0.8336, 0.0122], ["C", 0.9984, 0.3342, 0.0139], ["Si", 0.167, 0.6676, 0.0542], ["Si", 0.3337, 1.0, 0.0544], ["Si", 0.1664, 0.167, 0.0543], ["Si", 0.3334, 0.4996, 0.0542], ["Si", 0.4993, 0.8331, 0.0541], ["Si", 0.4999, 0.3339, 0.0543], ["Si", 0.6671, 0.6671, 0.0542], ["Si", 0.8329, 0.9989, 0.0538], ["Si", 0.6675, 0.1677, 0.054], ["Si", 0.8329, 0.5002, 0.0542], ["Si", 0.9991, 0.8331, 0.0538], ["Si", 0.9993, 0.3332, 0.0543], ["C", 0.1667, 0.5, 0.0678], ["C", 0.3333, 0.8333, 0.0678], ["C", 0.1667, 1.0, 0.0678], ["C", 0.3333, 0.3333, 0.0678], ["C", 0.5, 0.6667, 0.0678], ["C", 0.5, 0.1667, 0.0678], ["C", 0.6667, 0.5, 0.0678], ["C", 0.8333, 0.8333, 0.0678], ["C", 0.6667, 1.0, 0.0678], ["C", 0.8333, 0.3333, 0.0678], ["C", 0.0, 0.6667, 0.0678], ["C", 0.0, 0.1667, 0.0678], ["Si", 0.1667, 0.5, 0.1086], ["Si", 0.3333, 0.8333, 0.1086], ["Si", 0.1667, 1.0, 0.1086], ["Si", 0.3333, 0.3333, 0.1086], ["Si", 0.5, 0.6667, 0.1086], ["Si", 0.5, 0.1667, 0.1086], ["Si", 0.6667, 0.5, 0.1086], ["Si", 0.8333, 0.8333, 0.1086], ["Si", 0.6667, 1.0, 0.1086], ["Si", 0.8333, 0.3333, 0.1086], ["Si", 0.0, 0.6667, 0.1086], ["Si", 0.0, 0.1667, 0.1086], ["C", 0.1667, 0.6667, 0.1222], ["C", 0.3333, 0.0, 0.1222], ["C", 0.1667, 0.1667, 0.1222], ["C", 0.3333, 0.5, 0.1222], ["C", 0.5, 0.8333, 0.1222], ["C", 0.5, 0.3333, 0.1222], ["C", 0.6667, 0.6667, 0.1222], ["C", 0.8333, 0.0, 0.1222], ["C", 0.6667, 0.1667, 0.1222], ["C", 0.8333, 0.5, 0.1222], ["C", 0.0, 0.8333, 0.1222], ["C", 0.0, 0.3333, 0.1222], ["Si", 0.1667, 0.6667, 0.1629], ["Si", 0.3333, 0.0, 0.1629], ["Si", 0.1667, 0.1667, 0.1629], ["Si", 0.3333, 0.5, 0.1629], ["Si", 0.5, 0.8333, 0.1629], ["Si", 0.5, 0.3333, 0.1629], ["Si", 0.6667, 0.6667, 0.1629], ["Si", 0.8333, 0.0, 0.1629], ["Si", 0.6667, 0.1667, 0.1629], ["Si", 0.8333, 0.5, 0.1629], ["Si", 0.0, 0.8333, 0.1629], ["Si", 0.0, 0.3333, 0.1629], ["C", 1.0, 0.5, 0.1764], ["C", 0.1667, 0.8333, 0.1764], ["C", 0.0, 0.0, 0.1764], ["C", 0.1667, 0.3333, 0.1764], ["C", 0.3333, 0.6667, 0.1764], ["C", 0.3333, 0.1667, 0.1764], ["C", 0.5, 0.5, 0.1764], ["C", 0.6667, 0.8333, 0.1764], ["C", 0.5, 1.0, 0.1764], ["C", 0.6667, 0.3333, 0.1764], ["C", 0.8333, 0.6667, 0.1764], ["C", 0.8333, 0.1667, 0.1764], ["Si", 1.0, 0.5, 0.2172], ["Si", 0.1667, 0.8333, 0.2172], ["Si", 0.0, 0.0, 0.2172], ["Si", 0.1667, 0.3333, 0.2172], ["Si", 0.3333, 0.6667, 0.2172], ["Si", 0.3333, 0.1667, 0.2172], ["Si", 0.5, 0.5, 0.2172], ["Si", 0.6667, 0.8333, 0.2172], ["Si", 0.5, 1.0, 0.2172], ["Si", 0.6667, 0.3333, 0.2172], ["Si", 0.8333, 0.6667, 0.2172], ["Si", 0.8333, 0.1667, 0.2172], ["C", 0.1667, 0.6667, 0.2308], ["C", 0.3333, 0.0, 0.2308], ["C", 0.1667, 0.1667, 0.2308], ["C", 0.3333, 0.5, 0.2308], ["C", 0.5, 0.8333, 0.2308], ["C", 0.5, 0.3333, 0.2308], ["C", 0.6667, 0.6667, 0.2308], ["C", 0.8333, 0.0, 0.2308], ["C", 0.6667, 0.1667, 0.2308], ["C", 0.8333, 0.5, 0.2308], ["C", 0.0, 0.8333, 0.2308], ["C", 0.0, 0.3333, 0.2308], ["H", 0.1667, 0.6667, 0.2539], ["H", 0.3333, 0.0, 0.2539], ["H", 0.1667, 0.1667, 0.2539], ["H", 0.3333, 0.5, 0.2539], ["H", 0.5, 0.8333, 0.2539], ["H", 0.5, 0.3333, 0.2539], ["H", 0.6667, 0.6667, 0.2539], ["H", 0.8333, 0.0, 0.2539], ["H", 0.6667, 0.1667, 0.2539], ["H", 0.8333, 0.5, 0.2539], ["H", 0.0, 0.8333, 0.2539], ["H", 0.0, 0.3333, 0.2539], ["O", 0.4213, 0.7991, 0.9217], ["O", 0.3685, 0.86, 0.7579], ["Ta", 0.6563, 0.3255, 0.6649], ["O", 0.0181, 0.3431, 0.9198], ["O", 0.1672, 0.1784, 0.671], ["O", 0.2155, 0.939, 0.7167], ["O", 0.6624, 0.3518, 0.9648], ["O", 0.6425, 0.4239, 0.8451], ["O", 0.3047, 0.5671, 0.7724], ["O", 0.8847, 0.0466, 0.9079], ["O", 0.5275, 0.5019, 0.9148], ["Ta", 0.5471, 0.618, 0.7034], ["O", 0.0578, 0.4139, 0.8129], ["O", 0.6627, 0.3448, 0.9098], ["Ta", 0.9891, 0.1703, 0.9373], ["O", 0.6488, 0.1562, 0.6724], ["O", 0.8359, 0.6552, 0.6262], ["O", 0.778, 0.0453, 0.8421], ["O", 0.6643, 0.3356, 0.6255], ["Ta", 0.282, 0.0057, 0.8186], ["O", 0.8465, 0.1556, 0.9643], ["O", 0.1371, 0.6366, 0.6752], ["Ta", 0.9723, 0.6483, 0.6518], ["O", 0.184, 0.9312, 0.784], ["O", 0.5512, 0.8283, 0.8553], ["O", 0.331, 0.1778, 0.6262], ["Ta", 0.9805, 0.1611, 0.6555], ["O", 0.68, 0.1103, 0.7926], ["O", 0.5131, 0.1144, 0.7336], ["Ta", 0.1427, 0.5281, 0.937], ["O", 0.6583, 0.3899, 0.7633], ["Ta", 0.3113, 0.0133, 0.7497], ["Ta", 0.9833, 0.7985, 0.8752], ["Ta", 0.7278, 0.936, 0.8774], ["O", 0.8234, 0.6093, 0.9052], ["O", 0.0088, 0.5138, 0.9659], ["Ta", 0.6604, 0.2115, 0.7611], ["O", 0.4482, 0.1558, 0.7853], ["Ta", 0.4991, 0.9918, 0.9248], ["Ta", 0.1453, 0.5742, 0.7906], ["O", 0.8468, 0.1711, 0.6264], ["Ta", 0.3044, 0.3513, 0.8953], ["O", 0.8449, 0.8448, 0.8654], ["O", 0.5188, 0.0153, 0.9649], ["La", 0.1128, 0.5058, 0.8597], ["O", 0.3281, 0.1588, 0.966], ["O", 0.4497, 0.4302, 0.7991], ["O", 0.6468, 0.0467, 0.8982], ["Ta", 0.3355, 0.3376, 0.6519], ["Ta", 0.597, 0.9506, 0.8205], ["O", 0.3092, 0.5195, 0.9171], ["O", 0.2953, 0.1894, 0.7479], ["Ta", 0.68, 0.4944, 0.9364], ["O", 0.2013, 0.7059, 0.8201], ["O", 0.3211, 0.6448, 0.9647], ["O", 0.5521, 0.8133, 0.7913], ["O", 0.34, 0.6566, 0.7151], ["O", 0.0209, 0.0206, 0.9632], ["O", 0.0014, 0.0214, 0.627], ["Ta", 0.6217, 0.9582, 0.6559], ["O", 0.2919, 0.1804, 0.826], ["O", 0.9438, 0.6193, 0.8587], ["O", 0.8429, 0.4732, 0.6773], ["O", 0.866, 0.3504, 0.8691], ["O", 0.1482, 0.335, 0.9651], ["O", 0.0596, 0.8881, 0.9107], ["Ta", 0.7711, 0.4457, 0.876], ["O", 0.0308, 0.5675, 0.76], ["O", 0.6301, 0.8054, 0.9643], ["O", 0.0196, 0.3157, 0.6786], ["O", 0.4773, 0.4751, 0.6256], ["La", 0.0086, 0.4608, 0.7153], ["O", 0.4046, 0.495, 0.8584], ["O", 0.0051, 0.7988, 0.675], ["O", 0.351, 0.0311, 0.9157], ["Ta", 0.5038, 0.6674, 0.9349], ["O", 0.1497, 0.3099, 0.8736], ["Ta", 0.461, 0.3472, 0.7646], ["O", 0.1441, 0.811, 0.6274], ["O", 0.6631, 0.8614, 0.6259], ["O", 0.5557, 0.7725, 0.676], ["O", 0.1845, 0.1869, 0.9219], ["O", 0.5172, 0.5186, 0.9646], ["O", 0.139, 0.9095, 0.8496], ["O", 0.3684, 0.5005, 0.6767], ["O", 0.4074, 0.8834, 0.6715], ["O", 0.9952, 0.5107, 0.6255], ["Ta", 0.1943, 0.0139, 0.9392], ["O", 0.3337, 0.6644, 0.6289], ["O", 0.6375, 0.7743, 0.907], ["Ta", 0.4461, 0.371, 0.8393], ["O", 0.4768, 0.4757, 0.735], ["O", 0.4669, 0.2911, 0.6744], ["La", 0.2338, 0.9857, 0.6674], ["O", 0.1733, 0.3278, 0.6268], ["O", 0.5217, 0.0069, 0.6257], ["Ta", 0.4426, 0.7378, 0.7539], ["O", 0.8093, 0.023, 0.674], ["O", 0.8181, 0.2659, 0.7385], ["O", 0.8122, 0.6458, 0.9636], ["O", 0.3955, 0.2631, 0.8762], ["O", 0.678, 0.586, 0.688], ["O", 0.121, 0.6272, 0.9082], ["Ta", 0.3296, 0.6814, 0.6711], ["O", 0.6109, 0.7669, 0.7334], ["O", 0.1726, 0.8617, 0.9646], ["O", 0.446, 0.9919, 0.8299]]}, "definitions": "The barrier for holes is the channel's valence edge less the insulator's, and that for electrons is the insulator's conduction edge less the channel's. By our own rule, the glass's valence edge passes over one filled level for every 20 anions, which in oxides usually puts it 0.2 to 0.7 eV under the highest, and with nitrogen can put it further. Its conduction edge passes over up to as many empty levels that are spread over fewer than ten atoms.", "run_times": ["r²SCAN and HSE06 on the channel's crystal (8 atoms): 8 s on 16 vCPUs (Intel Xeon).", "melt, quench and vibrations of the glass with PET-MAD, 6 runs (102 atoms): 1,970 to 2,643 s each on 4 vCPUs (AMD EPYC).", "r²SCAN relaxation of the glass in the DFT code, 6 runs (102 atoms): 142 to 890 s each on 16 vCPUs (AMD EPYC, Intel Xeon).", "levels of the glass in the DFT code, once with HSE06 and twice with dielectric-dependent PBE0, 6 runs (102 atoms): 246 to 553 s each on 16 vCPUs (AMD EPYC).", "melt and quench of the insulator on the channel with PET-MAD, 10 runs (275 atoms): 1,286 to 1,705 s each on 16 vCPUs (AMD EPYC).", "r²SCAN relaxation of the stack in the DFT code, 10 runs (371 atoms): 244 to 424 s each on 16 vCPUs (AMD EPYC, Intel Xeon)."]}